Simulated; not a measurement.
{"property": "adsorption energy", "adsorbate": "Mo(NMe2)4", "adsorbate_name": "tetrakis(dimethylamido)molybdenum", "adsorbate_formula": "C8H24MoN4", "surface": "bare α-MoO₃(010)", "series": ["Adsorption of compounds of Mo on bare α-MoO₃(010), changing the ligands", "Adsorption of Mo(NMe2)4 on bare oxides, changing the oxide"], "definition": "The energy of the slab with one adsorbate, less those of the relaxed clean slab and the free adsorbate, so that a negative one means binding. It has no zero-point, thermal or spin–orbit term.", "method": "Plane-wave PAW DFT, with a dipole correction and Gaussian smearing of 0.01 eV, extrapolated to none. r²SCAN+rVV10 relaxed the slabs at a cutoff of 570 eV with a shifted 2×2 mesh. rev-vdW-DF2, RPBE-D3, HSE06-D3 and ωB97M-V are self-consistent single points on those structures, at 510 eV (570 for ωB97M-V). D3 is the dftd3 library's, with zero damping for RPBE and Becke–Johnson damping for HSE06. The free adsorbate is in a box, at Γ, relaxed from a conformer that the learned potential OrbMol chose. The DFT code's cutoffs are the middle of a smooth edge, and its single points have its search for lower electronic states. The slab's runs have no spin, and that with the adsorbate was tested for a magnetic state. This state may have a partly filled band, so it and the clean slab also had single points with a shifted 4×4 mesh. Those raise its energy in r²SCAN+rVV10 by 0.07 eV (2% of the first value), and give the values here. The structures were relaxed on the first mesh, from which the levels, moments and other properties come too. The lowest few structures were ranked again on the denser mesh, which gives the other relaxed structures' energies.", "slab": "The slab was cut from the bulk crystal, with one double layer of octahedra, of which the lower Mo and two in three of their O are held. Its cell has 54 O and 18 Mo, and one adsorbate on one side, which is 0.77 per nm².", "search": "The learned potential PET-MAD with D3 and another learned potential proposed poses from 240 starts and 48 further moves. DFT took a few steps in 10 trials, and went on to relax 4. The search was for the whole molecule, and didn't look for its reactions, whose products may lie much lower. Starts were put in contact, so a barrier may lie between the gas and a structure here.", "known_errors": "Against 25 measured energies of small molecules on bare MgO, TiO₂ and ZnO, r²SCAN+rVV10 passed our check. It missed them by 0.12 eV on average (20% of their mean), always binding too strongly, and changes between like cases by 0.08 eV (23%). The other methods' errors in the energies were 9% in rev-vdW-DF2, 17% in RPBE-D3, 24% in HSE06-D3 and 19% in ωB97M-V. None of those adsorbates had Mo, so this case counts as unchecked. In 76 adsorptions of molecules on silicon and, less often, its oxide and nitride, mostly weak ones, the mean differences from our values corrected to CCSD(T) were 8% (0.05 eV) for r²SCAN+rVV10, 10% for rev-vdW-DF2, 12% for ωB97M-V, 15% for RPBE-D3 and 17% for HSE06-D3. In 70 random cases, two searches that were at least as thorough as this one differed by over 0.05 eV in five (by up to 1.2 eV, or about 50%), and in a sixth only one of them found a minimum with the molecule whole. So a lower structure is missed in a few per cent or more. In 25 cases, 1.3 to 2 times the area moved the energy by 0.02 eV on average (1%), and 0.19 at most. In 27 cases on nine crystalline faces, a slab half as thick again moved it by 0.01 eV on average (1%) and 0.08 at most, but on rutile TiO₂(110) the thickness moved it by up to 0.3 eV (12%).", "notes": ["The face's indices are those of the setting Pbnm. The slab is one sheet, which is too thin for a step that removes Mo."], "doubts": ["Some of these results are doubtful; see the notes after them."], "adsorption_energy_eV": {"r²SCAN+rVV10": -2.83, "rev-vdW-DF2": -2.81, "RPBE-D3": -2.37, "HSE06-D3": null, "ωB97M-V": null}, "why_null": {"HSE06-D3": "It was run only on the first mesh, which is too coarse for this state.", "ωB97M-V": "This state may have a partly filled band, which a hybrid with full exchange at long range doesn't suit."}, "agreement": "The 3 functionals agree on the sign. They span 0.46 eV, or 16% of r²SCAN+rVV10's value.", "energy_from_the_free_adsorbate_on_the_first_mesh_which_is_too_coarse_eV": {"r²SCAN+rVV10": -2.9, "rev-vdW-DF2": -2.88, "RPBE-D3": -2.44, "HSE06-D3": -1.86, "ωB97M-V": null}, "log10_of_the_desorption_rate_per_s": {"about": "Only an estimate, which takes the binding energy for the barrier. Its prefactor of 1e16 per second is assumed, and could be off by two or three powers of ten. Each 0.1 eV of error in the energy is about another, and r²SCAN+rVV10 mostly binds too strongly, so the true rate is probably higher, and may lie outside the range. A reaction may come first.", "150 °C": {"r²SCAN+rVV10": -18, "range_over_the_functionals": [-18, -12]}, "300 °C": {"r²SCAN+rVV10": -9, "range_over_the_functionals": [-9, -5]}}, "in_r²SCAN+rVV10": {"geometry": {"about": "A bond here is a distance within 0.4 Å of the sum of two covalent radii, or 0.3 Å with H.", "binding": "Its Mo is bonded to 1 O of the surface.", "bonds_to_the_surface": {"adsorbate Mo (which had bonds to 4 N) to surface O (which had bonds to 1 Mo)": {"ang": [2.03], "bond_index_ICOBI": [0.52]}}, "height_of_its_lowest_C_over_the_outermost_O_ang": 1.32, "its_most_changed_bonds_free_and_adsorbed_ang": {"Mo–N": [[1.94, 2.003], [1.94, 1.888], [1.94, 1.907], [1.94, 1.911]], "C–N": [[1.453, 1.443], [1.453, 1.449], [1.453, 1.451], [1.453, 1.451]], "C–H": [[1.1, 1.09], [1.1, 1.091], [1.099, 1.091], [1.1, 1.093]]}, "largest_move_in_the_slab_but_for_H_ang": {"O": 0.23}, "shortest_distance_to_its_periodic_images_ang": 3.86}, "parts_of_the_energy_on_the_first_mesh_eV": {"straining_the_slab": 1.24, "straining_the_adsorbate": 2.83, "between_its_periodic_images_without_the_slab": -0.02, "joining_the_two_in_those_shapes": -6.95}, "rVV10's_term_within_the_whole_eV": -0.8, "bader_charges_e": {"net_on_the_adsorbate's_atoms": 1.61, "at_its_closest_bonds_before_and_after": {"adsorbate Mo (which had bonds to 4 N)": [1.87, 2.35], "surface O (which had bonds to 1 Mo)": [-0.7, -1.03]}}, "dipole_of_the_free_adsorbate_debye": 0.0, "shift_of_the_vacuum_level_on_adsorption_eV": -3.37, "other_relaxed_structures": [{"binding": "No atom of it is within bonding distance of the surface, and it has no ordinary hydrogen bond.", "moment_muB": 2.0, "energy_from_the_same_zero_eV": -2.69}], "structure": {"about": "In Å, from the slab's nearest atom, with z along the outward normal.", "cell_ang": [[11.036, 0.0, 0.0], [0.0, 11.71, 0.0], [0.0, 0.0, 30.0]], "adsorbate": ["Mo -0.01 -0.14 2.03", "C -1.88 2.02 1.22", "N -1.65 0.84 2.05", "C -2.77 0.54 2.91", "H -1.86 2.92 1.84", "H -2.87 1.94 0.76", "H -1.14 2.11 0.44", "H -2.52 -0.25 3.62", "H -3.62 0.22 2.30", "H -3.06 1.44 3.47", "C 1.29 -2.69 2.09", "N 0.01 -2.02 2.07", "C -1.18 -2.83 2.28", "H 1.50 -3.14 3.07", "H 2.10 -2.00 1.83", "H 1.29 -3.48 1.33", "H -1.26 -3.55 1.46", "H -1.13 -3.38 3.22", "H -2.07 -2.20 2.27", "C -0.04 1.08 4.74", "N -0.01 -0.18 4.03", "C 0.07 -1.27 4.97", "H 0.88 1.23 5.31", "H -0.16 1.92 4.05", "H -0.87 1.10 5.46", "H 0.93 -1.15 5.64", "H 0.15 -2.23 4.48", "H -0.82 -1.29 5.62", "C 2.75 0.59 2.87", "N 1.58 0.92 2.07", "C 1.79 2.08 1.22", "H 2.51 -0.18 3.60", "H 3.09 1.49 3.39", "H 3.55 0.24 2.22", "H 0.93 2.26 0.58", "H 2.67 1.93 0.60", "H 1.95 2.97 1.84"], "nearest_atoms_of_the_slab": ["O 0.00 0.00 0.00", "O -0.05 -4.05 -0.18", "O -0.05 4.15 -0.14", "O 3.65 -0.06 -0.10", "O -3.73 -0.07 -0.08", "O -3.74 3.96 -0.08", "O 3.68 3.99 -0.09", "O -0.02 1.93 -1.83", "O 3.61 1.93 -1.91", "O 3.60 -3.84 -0.10", "O -3.69 1.91 -1.90", "O -3.65 -3.88 -0.09", "Mo 3.66 0.14 -1.77", "Mo -0.02 0.18 -1.79", "Mo -0.03 4.17 -1.83", "Mo -3.71 0.08 -1.75", "Mo 3.65 4.08 -1.77", "O -1.84 3.85 -2.33", "Mo -3.71 4.02 -1.76", "O 1.79 3.85 -2.33", "Mo -0.03 -3.72 -1.84", "O -1.83 -0.06 -2.30", "O 1.78 -0.05 -2.33", "O 1.80 -3.92 -2.37", "O -0.01 -1.94 -1.87", "O -1.85 -3.92 -2.37"]}}, "orbital_levels_from_the_vacuum_eV": {"about": "A thin slab's edges differ from a thick crystal's, and may be those of either face. An empty level within 1.2 eV of the vacuum is left out.", "r²SCAN+rVV10": {"clean_slab_over_the_whole_zone": {"highest_filled": -8.9, "lowest_empty": -6.58}, "free_adsorbate": {"highest_filled": -2.67}, "clean_slab_on_the_mesh": {"highest_filled": -9.01, "lowest_empty": -6.4}, "with_the_adsorbate_on_the_mesh": {"highest_filled": -3.39, "lowest_empty": -3.06, "shares_of_those_on_the_adsorbate": [0.05, 0.36]}}, "HSE06": {"clean_slab_over_the_whole_zone": {"highest_filled": -9.62, "lowest_empty": -6.35}, "free_adsorbate": {"highest_filled": -3.61}, "clean_slab_on_the_mesh": {"highest_filled": -9.74, "lowest_empty": -6.15}, "with_the_adsorbate_on_the_mesh": {"highest_filled": -3.41, "lowest_empty": -2.88, "shares_of_those_on_the_adsorbate": [0.04, 0.61]}}}, "notes_on_the_results": {"doubts": ["In HSE06, the DFT code gave the warning gap_may_close for the slab with the adsorbate.", "In ωB97M-V, the DFT code gave the warning excitonic_instability for the slab with the adsorbate.", "With the adsorbate the highest filled level lies on the slab, and in r²SCAN+rVV10 is 2.2 eV above that of the clean one, when both are counted from the vacuum on the slab's far side. That is close to the clean one's gap on the relaxations' mesh (2.6 eV), given that a transfer of charge also shifts the bands. So electrons have probably gone into the slab's conduction band, and the step to the lowest empty level is no true gap. The energy may then depend more than usual on the coverage and the functional, and a self-trapped state, which could be lower, wasn't searched for."]}, "runs_below": "They are those on the slab with its adsorbate, and any that ran out of memory. The references' had like inputs, and are left out with their warnings. The first steps were stopped after six on purpose, which the DFT code can call a failure.", "run_times": ["run in the DFT code that needed more memory, 5 runs: 71 to 2,767 s each on 8 vCPUs (AMD EPYC, Intel Xeon).", "relaxations with a learned potential, and not DFT (109 atoms): 66 s on one shared H100.", "search for poses with the learned potential PET-MAD-S 1.6.0 and D3 (109 atoms): 1,720 s on 16 vCPUs (AMD EPYC).", "r²SCAN+rVV10 first steps from several poses in the DFT code, 3 runs (109 atoms): 735 to 2,915 s each on 8 vCPUs (Intel Xeon).", "r²SCAN+rVV10 relaxation, 5 runs (109 atoms): 550 to 1,367 s each on 8 vCPUs (AMD EPYC, Intel Xeon).", "r²SCAN+rVV10 single point, 6 runs (109 atoms): 191 to 976 s each on 16 vCPUs (AMD EPYC, Intel Xeon).", "rev-vdW-DF2 and RPBE single points (109 atoms): 143 s on 8 vCPUs (Intel Xeon).", "HSE06 single point (109 atoms): 788 s on 16 vCPUs (AMD EPYC).", "run in the DFT code that needed more memory: 3,554 s on 16 vCPUs (AMD EPYC).", "ωB97M-V single point (109 atoms): 3,503 s on 32 vCPUs (Intel Xeon).", "rev-vdW-DF2 single point (109 atoms): 86 s on 16 vCPUs (AMD EPYC).", "RPBE single point (109 atoms): 59 s on 16 vCPUs (AMD EPYC).", "r²SCAN+rVV10 single point (109 atoms): 449 s on 32 vCPUs (AMD EPYC)."]}